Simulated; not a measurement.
{"formula": "Ca5O4(OH)2", "space_group": "P-3m1", "property": "band gap", "method": {"name": "HSE06, without phonons or spin–orbit coupling, but for the values that name the coupling", "program": "dft", "known_error": "In our tests on crystals other than halides to which it gave 4 to 6 eV, HSE06 missed 14 measured band gaps by 0.4 eV on average, nearly always too narrow, and 28 edges of absorption by as much, either way."}, "structure": {"cell": {"a": 3.416, "c": 16.144}, "sites": [["Ca", "1a", 0, 0, 0], ["Ca", "2d", "1/3", "2/3", 0.1699], ["Ca", "2d", "1/3", "2/3", 0.6595], ["O", "2c", 0, 0, 0.2549], ["O", "2d", "1/3", "2/3", 0.4149], ["O", "2d", "1/3", "2/3", 0.9151], ["H", "2d", "1/3", "2/3", 0.4744]], "relaxed_in": "r²SCAN+rVV10", "starting_structure": "a calculated one, made by putting other elements into a structure from the Materials Project or the Crystallography Open Database and relaxing it with the learned potential PET-OMat"}, "values": {"band_gap_eV": 5.64, "gap_type": "indirect", "valence_top_at": "Γ", "conduction_bottom_at": "M", "least_direct_gap_eV": 5.76, "least_direct_gap_at": "Γ", "band_gap_with_spin_orbit_eV": 5.63}, "ground_state": {"method": "r²SCAN+rVV10", "program": "dft", "energy_above_hull_meV_per_atom": 18, "band_gap_eV": 4.48, "magnetic_order": "none"}, "notes_on_the_results": {"notes": ["The gap with spin–orbit coupling is HSE06's, less the 0.01 eV that the coupling takes from the gap in r²SCAN on this structure."]}, "run_times": {"this_property": ["HSE06 single point with band energies (13 atoms, 36 k-points, bands at 2 k-points): 11 s on 16 vCPUs (AMD EPYC).", "r²SCAN single point, 2 runs (13 atoms): 14 s (98 k-points) and 16 s (288 k-points) on 4 vCPUs (Intel Xeon).", "r²SCAN single point with band energies, 2 runs (13 atoms, 98 k-points): 9 s (bands at 8 k-points) and 10 s (bands at 38 k-points) on 4 vCPUs (Intel Xeon).", "r²SCAN+SOC single point with band energies (13 atoms, 98 k-points, with a search for the band edges over many further k-points): 5 s on 16 vCPUs (Intel Xeon).", "Together these used 7.5 vCPU-minutes.", "Of these, the runs added for a study of the band edges with spin–orbit coupling (methods run: r²SCAN, r²SCAN+SOC) used 4.6 vCPU-minutes.", "A calculation may also rest on runs that weren't added for it."]}}